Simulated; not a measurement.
{"formula": "CrPd6Au2", "space_group": "P4_2/mnm", "property": "relaxed structure and formation energy", "method": {"name": "r²SCAN", "program": "dft", "known_error": "On magnetic metals in our tests, it missed measured formation enthalpies by 0.08 eV per atom and volumes by 2% on average. Its competing phases and elements may have used any of our builds. Put on one zero, their energies agreed within 0.13 meV per atom in nine of ten, but about one magnetic run in fifty ended in another state."}, "notes": ["A learned potential took the relaxation's first steps, and DFT finished it. No distortion of lower symmetry was looked for, except any that an order of spins or orbitals brings, so the crystal may be unstable against one.", "The values with spin–orbit coupling rest on a further run, with no atom moved and the spins started along c. All the others leave it out.", "The hull is built from a list of measured and predicted phases of these elements, in the same method. Most of those were relaxed by a learned potential and then loosely by DFT, which in a few left the potential's cell as it was.", "In our tests the cohesive energies of 22 transition metals missed by 0.4 eV per atom on average, and a compound carries its elements' errors in proportion.", "The states at the Fermi level are averaged over about 0.1 eV.", "A label such as Pd1 counts that element's sites, in the structure's order.", "The formation energy is relative to antiferromagnetic bcc Cr, fcc Pd (ferromagnetic in r²SCAN, unlike the real metal; the moments lower that metal by about 10 meV per Pd atom) and fcc Au.", "Our list of phases has no other structure of this formula, so none was compared.", "r²SCAN puts the magnetic metals Cr, Fe and Co too low in energy beside many of their compounds, so one that has been made can seem unstable, most of all where that element is among its competing phases. In our tests, the formation energies of CoSb, Co₂P, Zr₂Co, HfCo₂, FeGe, FeSi and Cr₃Si lay about 0.1 to 0.2 eV per atom above measured ones, but those of Pt's alloys with Cr or Fe (CrPt₃, FePt, FePt₃ and Fe₃Pt) lay about as far below.", "r²SCAN can give a metal moments that are too large, or that the real one lacks, and can choose the wrong order."], "structure": {"cell": {"a": 8.352, "c": 3.976}, "sites": [["Cr", "2a", 0, 0, 0], ["Pd", "4f", 0.3365, 0.3365, 0], ["Pd", "8i", 0.0011, 0.3316, 0], ["Au", "4g", 0.3326, 0.6674, 0]], "relaxed_in": "r²SCAN", "before_relaxation": {"source": "a guess, made by putting other elements into another crystal's structure, and relaxing or resizing it with learned potentials", "space_group": "P4_2/mnm", "cell": {"a": 8.357, "c": 3.99}, "sites": [["Cr", "2a", 0, 0, 0], ["Pd", "4f", 0.3384, 0.3384, 0], ["Pd", "8i", 0.0018, 0.3311, 0], ["Au", "4g", 0.3313, 0.6687, 0]]}}, "values": {"formation_energy_eV_per_atom": -0.12, "energy_above_hull_meV_per_atom": 4, "cohesive_energy_eV_per_atom": 4.0, "band_gap_eV": 0.0, "states_at_fermi_level_per_eV_per_atom": 1.08, "unenhanced_sommerfeld_coefficient_mJ_per_K2_per_mol_of_atoms": 2.55, "density_g_per_cm3": 12.99, "volume_Å3_per_atom": 15.41, "magnetic_order": "antiferromagnetic", "kind_of_order_is_decided_in_this_method": true, "net_moment_μB_per_formula_unit": 0.0, "formation_energy_with_spin_orbit_eV_per_atom": -0.128, "band_gap_with_spin_orbit_eV": 0.0, "states_at_fermi_level_with_spin_orbit_per_eV_per_atom": 1.08, "dimensions_of_bonding": 3, "is_polar": false, "nearest_neighbours_Å": {"Pd–Au": 2.76, "Cr–Pd": 2.77}, "neighbours": {"Cr": "8 Pd at 2.77 Å and 4 Au at 2.80 Å [cuboctahedron]", "Pd1": "4 Au (2 at 2.76 and 2 at 2.82 Å), 2 Cr at 2.77 Å and 6 Pd at 2.80 Å [cuboctahedron]", "Pd2": "1 Cr at 2.77 Å, 3 Au at 2.79 Å and 8 Pd (3 at 2.80 and 5 at 2.81 Å) [cuboctahedron]", "Au": "10 Pd (2 at 2.76, 6 at 2.79 and 2 at 2.82 Å) and 2 Cr at 2.80 Å [cuboctahedron]"}, "shortest_distances_of_other_pairs_Å": {"Au–Au": 3.95, "Cr–Cr": 3.98}, "lowest_mixture_of_other_formulas": [{"formula": "CrPd6Au", "space_group": "P4/mmm", "share_of_atoms": 0.444, "formation_energy_eV_per_atom": -0.115, "structure_is_from": "Alexandria"}, {"formula": "PdAu", "space_group": "I4_1/amd", "share_of_atoms": 0.333, "formation_energy_eV_per_atom": -0.111, "structure_is_from": "our own calculations"}, {"formula": "CrPd3", "space_group": "Pm-3m", "share_of_atoms": 0.222, "formation_energy_eV_per_atom": -0.161, "structure_is_from": "the Materials Project"}], "energy_above_that_mixture_meV_per_atom": 4}, "notes_on_the_results": {"notes": ["The relaxed crystal is itself among the listed phases, one built by analogy with a form of ScPd₆Au₂."]}, "run_times": {"relaxation_and_ground_state": ["The learned potential PET-OMat, first guess at the structure, which DFT may not use (18 atoms): 8 s on 4 vCPUs (Intel Xeon).", "r²SCAN single point (18 atoms, 32 k-points, spin-polarised): 42 s on 4 vCPUs (Intel Xeon).", "r²SCAN single point, 9 runs (spin-polarised): from 7 s (18 atoms, 160 k-points, light settings) to 2.9 min (36 atoms, 200 k-points) on 16 vCPUs, summing to 6.9 min.", "r²SCAN relaxation, 2 runs (spin-polarised): 18 s (18 atoms, 160 k-points, 5 steps) and 3.0 min (36 atoms, 5×5×5 k-mesh, 4 steps) on 16 vCPUs.", "r²SCAN single point with band energies (36 atoms, 200 k-points, bands at 54 k-points, spin-polarised): 3.8 min on 16 vCPUs (Intel Xeon).", "r²SCAN single point with density of states (36 atoms, 36 k-points, 288-point k-mesh for the density of states, spin-polarised): 59 s on 16 vCPUs (AMD EPYC).", "r²SCAN+SOC single point with density of states (36 atoms, 36 k-points, 288-point k-mesh for the density of states): 12 min on 16 vCPUs (Intel Xeon).", "Together these used 7.2 vCPU-hours."]}}